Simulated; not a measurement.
{"material": "amorphous Al₀.₉Y₀.₁O₁.₅ on monolayer MoS₂", "family": "amorphous insulators on monolayer channels", "design": {"channel": "MoS2", "host": "Al", "guest": "Y", "share": 0.1, "nitrogen": 0}, "what": "one periodic stack of amorphous Al₀.₉Y₀.₁O₁.₅ and monolayer MoS₂, with two interfaces", "formula": "Al47Mo12Y5H8O82S24", "method": "A stack is periodic, with one perfect trigonal prismatic sheet of 12 formula units between the two faces of a film of the insulator. The film was melted and quenched alone by the learned potential PET-MAD, with every mass set to 25 u, and four hydrogens on each face, which extra anions balance (two H₂O in an oxide). Restraints kept it within 21 Å, the anions apart, and each hydrogen on an anion near its face. That potential, with D3's dispersion, laid the sheet on the film and set the stack's height. Then r²SCAN+rVV10 relaxed its atoms for up to about eight steps at Γ, and r²SCAN at one other k-point lined up the sheet and the film's middle by the potentials at their atoms. The insulator's edges are medians over 6 cells of the glass alone, which PET-MAD quenched and r²SCAN relaxed. They are from PBE0 with 1/ε∞ of exact exchange, in one snapshot of PET-MAD's zero-point and 300 K vibrations. The sheet is cut from the 2H crystal, as r²SCAN+rVV10 relaxes that. Its edges are the free sheet's in HSE06, each moved as spin–orbit coupling moves r²SCAN's. The code is our DFT code, but for the crystal, the spin–orbit shifts and the glass's ε∞, which are VASP's.", "check_against_measurements": {"summary": "This method failed its check, against 20 barriers for holes by photoemission on MoS₂ and WS₂ of one or more layers. A change of insulator was 1.31 eV off (root mean square), where 0.5 was allowed and predicting no change gives 1.28. The values were 1.0 eV off, and the worst, one each of TiO₂ and ZnO, 2.5 eV. Three changes of channel on silica were 0.95 eV off, against 0.57. Six conduction edges by internal photoemission were from 0.4 eV too low to 1.4 eV too high. These figures are from before hydrogen was tethered to the anions in the melt. The channel's gap, which the barrier for electrons subtracts, is unchecked, as are the density, the permittivity and the bonds.", "properties": {}}, "caveats": ["The barriers rest on the dipoles of the film's faces, which the potential and the assumed amount of hydrogen set, and the standard errors leave that out. The potential feels no long-range field, and nothing keeps a film unpolarised. So a stack's barriers are for the film's middle, between faces whose own can differ by 2 eV. An insulator that is grown on a sheet may meet it quite differently, and its screening of the sheet's gap isn't included.", "A stack has a gap if r²SCAN gives it over 0.3 eV at its one k-point. The others are averaged in, and the mean is unsound if they are the majority.", "By our own rule, a cell is partly crystallised if its cations' strongest Bragg peak is over half a perfect crystal's. Glassy ones have 0.15 to 0.4 of it, and some lie between.", "The hybrid's gaps of these glasses can miss those of real films by about 2 eV either way. Silica's is 9.9 eV against a measured 8.9 (Afanas'ev and Stesmans, 2000).", "The quick quench leaves defects in some films, such as molecules of water, or silicon with under four anions."], "against_photoemission": "This very pair wasn't compared. In the check's Al₂O₃ on monolayer MoS₂, the insulator's conduction edge over the channel's valence edge is 0.31 eV above one group's measured value, and the barrier for holes is 0.61 eV below one group's measured value. In the check's Al₂O₃ on multilayer MoS₂, the barrier for holes is within 0.1 eV of the median of 2 series of measurements (whose values span 0.0 eV). This design may miss by another amount.", "this_stack": {"electron_barrier_ev": 2.08, "hole_barrier_ev": 2.882, "r2scan_gap_at_one_k_point_ev": 2.124}, "mean_of_all_stacks": {"electron_barrier_ev": 2.237, "hole_barrier_ev": 2.722, "percent_with_a_gap": 100.0}, "partly_crystallised": false, "strongest_bragg_peak_of_the_cations": 0.185, "closest_pair_across_without_hydrogen": {"atoms": "S–O", "angstrom": 2.89}, "hydrogens_on_no_anion": 0, "oxygens_with_two_or_more_hydrogens": 0, "quench_ps": 14.4, "structure_from_learned_potential": {"lattice_angstrom": [[11.0, 0.0, 0.0], [-5.5, 9.526, 0.0], [0.0, 0.0, 25.605]], "sites_fractional": [["Mo", 0.1526, 0.667, 0.0596], ["S", 0.8206, 0.3336, 0.9985], ["S", 0.82, 0.3339, 0.1198], ["Mo", 0.3192, 0.9994, 0.0593], ["S", 0.9869, 0.6656, 0.9981], ["S", 0.9859, 0.6673, 0.1196], ["Mo", 0.1525, 0.1657, 0.0587], ["S", 0.8186, 0.8331, 0.9979], ["S", 0.8202, 0.8336, 0.1194], ["Mo", 0.3209, 0.5, 0.0594], ["S", 0.9861, 0.1663, 0.9983], ["S", 0.9866, 0.166, 0.1197], ["Mo", 0.4861, 0.8325, 0.0592], ["S", 0.154, 0.5013, 0.9993], ["S", 0.1537, 0.5002, 0.12], ["Mo", 0.4872, 0.3338, 0.0596], ["S", 0.1534, 0.9994, 0.9978], ["S", 0.149, 0.997, 0.1183], ["Mo", 0.6533, 0.6667, 0.0592], ["S", 0.3208, 0.3334, 0.9984], ["S", 0.3191, 0.3323, 0.12], ["Mo", 0.8198, 0.9995, 0.059], ["S", 0.4869, 0.6663, 0.9985], ["S", 0.4871, 0.6667, 0.12], ["Mo", 0.6536, 0.1667, 0.0591], ["S", 0.3188, 0.8331, 0.9991], ["S", 0.3196, 0.8333, 0.1202], ["Mo", 0.8204, 0.5005, 0.059], ["S", 0.4869, 0.1677, 0.9991], ["S", 0.4872, 0.1668, 0.12], ["Mo", 0.9847, 0.8316, 0.0581], ["S", 0.6535, 0.5002, 0.9985], ["S", 0.6543, 0.501, 0.12], ["Mo", 0.9866, 0.3329, 0.0593], ["S", 0.6527, 0.9997, 0.9984], ["S", 0.6535, 0.9999, 0.1197], ["O", 0.8063, 0.6777, 0.4332], ["O", 0.7615, 0.7514, 0.7614], ["O", 0.4478, 0.0535, 0.8888], ["O", 0.2028, 0.5266, 0.602], ["O", 0.8749, 0.0309, 0.6934], ["O", 0.3342, 0.567, 0.3084], ["O", 0.6936, 0.7206, 0.5766], ["Al", 0.7918, 0.9864, 0.4685], ["Al", 0.4748, 0.784, 0.4715], ["O", 0.8548, 0.364, 0.4324], ["Al", 0.1762, 0.0913, 0.2641], ["O", 0.5065, 0.5156, 0.7723], ["Al", 0.5455, 0.9645, 0.7649], ["Al", 0.1992, 0.1756, 0.3586], ["Al", 0.5948, 0.0495, 0.5479], ["Y", 0.0562, 0.7134, 0.6596], ["O", 0.6434, 0.7763, 0.6758], ["O", 0.7836, 0.4785, 0.5119], ["O", 0.9458, 0.7485, 0.5462], ["O", 0.6846, 0.3512, 0.8494], ["Al", 0.4832, 0.3778, 0.408], ["O", 0.2091, 0.9367, 0.6382], ["Al", 0.3255, 0.5613, 0.6495], ["O", 0.1969, 0.9906, 0.8285], ["O", 0.4479, 0.253, 0.8101], ["O", 0.9145, 0.5822, 0.3702], ["Al", 0.9314, 0.749, 0.3811], ["O", 0.5634, 0.7609, 0.3433], ["Al", 0.8182, 0.8601, 0.7055], ["O", 0.3574, 0.2016, 0.3916], ["O", 0.1581, 0.7301, 0.5724], ["O", 0.4723, 0.1953, 0.6613], ["Al", 0.9587, 0.584, 0.5438], ["Al", 0.0185, 0.8395, 0.4835], ["O", 0.9812, 0.4196, 0.5367], ["Al", 0.2854, 0.1082, 0.6699], ["O", 0.7331, 0.9265, 0.4052], ["O", 0.6601, 0.2067, 0.5924], ["O", 0.3343, 0.833, 0.4563], ["Al", 0.5138, 0.5993, 0.3109], ["Y", 0.5172, 0.5551, 0.5255], ["O", 0.1352, 0.4746, 0.4521], ["O", 0.5619, 0.9965, 0.6962], ["O", 0.9603, 0.01, 0.5918], ["O", 0.0596, 0.6546, 0.2716], ["O", 0.8958, 0.9171, 0.4939], ["Al", 0.1443, 0.5607, 0.7499], ["Al", 0.6243, 0.9536, 0.3552], ["Y", 0.8101, 0.337, 0.7771], ["O", 0.6569, 0.1201, 0.3876], ["Al", 0.6686, 0.2366, 0.4356], ["O", 0.226, 0.2967, 0.7917], ["Al", 0.6102, 0.1656, 0.6599], ["O", 0.1358, 0.7289, 0.7469], ["O", 0.2716, 0.1892, 0.6091], ["O", 0.2175, 0.3462, 0.3799], ["O", 0.4036, 0.7456, 0.6369], ["O", 0.6343, 0.1238, 0.797], ["O", 0.5409, 0.3834, 0.5703], ["Al", 0.2454, 0.9219, 0.5715], ["O", 0.984, 0.9905, 0.2578], ["O", 0.0262, 0.5095, 0.696], ["Al", 0.97, 0.3468, 0.4762], ["Al", 0.2828, 0.4638, 0.432], ["Al", 0.574, 0.8797, 0.6512], ["Al", 0.6242, 0.6371, 0.635], ["Al", 0.9064, 0.3909, 0.6509], ["Y", 0.8932, 0.2079, 0.3721], ["Al", 0.4532, 0.3465, 0.634], ["O", 0.278, 0.5212, 0.7146], ["O", 0.3936, 0.6714, 0.5265], ["Al", 0.3147, 0.7206, 0.5744], ["Al", 0.6758, 0.7268, 0.3996], ["O", 0.958, 0.27, 0.6241], ["Y", 0.3047, 0.9676, 0.385], ["Al", 0.6547, 0.3294, 0.5461], ["Al", 0.0822, 0.3684, 0.5738], ["O", 0.4137, 0.9319, 0.5665], ["O", 0.6369, 0.3767, 0.4237], ["O", 0.2646, 0.5858, 0.8088], ["Al", 0.1922, 0.3961, 0.3158], ["O", 0.3406, 0.3051, 0.6933], ["O", 0.1411, 0.348, 0.8895], ["O", 0.0113, 0.0946, 0.3612], ["O", 0.6055, 0.1841, 0.4998], ["Al", 0.8249, 0.5198, 0.4401], ["O", 0.6935, 0.9988, 0.6053], ["Al", 0.2183, 0.8982, 0.7765], ["Al", 0.5996, 0.4333, 0.8142], ["O", 0.9023, 0.1702, 0.4607], ["Al", 0.1603, 0.3982, 0.8264], ["Al", 0.1392, 0.1222, 0.5615], ["O", 0.1678, 0.9902, 0.5264], ["O", 0.0357, 0.4041, 0.3241], ["Al", 0.7485, 0.6023, 0.7206], ["O", 0.5501, 0.5331, 0.3685], ["O", 0.197, 0.0251, 0.3236], ["O", 0.6296, 0.5944, 0.8525], ["O", 0.3737, 0.8888, 0.7902], ["O", 0.281, 0.1026, 0.2135], ["O", 0.3995, 0.4182, 0.4602], ["Al", 0.038, 0.5692, 0.3297], ["O", 0.24, 0.0444, 0.7352], ["Al", 0.6079, 0.688, 0.7973], ["O", 0.6329, 0.5072, 0.6701], ["Al", 0.1854, 0.6621, 0.4403], ["O", 0.1305, 0.267, 0.5385], ["O", 0.4089, 0.7789, 0.8935], ["O", 0.0295, 0.6511, 0.4727], ["Al", 0.2647, 0.1507, 0.7951], ["Al", 0.875, 0.084, 0.6295], ["Al", 0.862, 0.8448, 0.5577], ["O", 0.7731, 0.0348, 0.3123], ["O", 0.0272, 0.402, 0.7888], ["O", 0.7639, 0.2831, 0.6924], ["O", 0.3652, 0.646, 0.4172], ["Al", 0.3677, 0.7128, 0.3524], ["O", 0.7437, 0.4915, 0.7676], ["O", 0.0814, 0.8755, 0.4168], ["Al", 0.5445, 0.1787, 0.843], ["O", 0.5503, 0.8109, 0.7928], ["O", 0.6285, 0.9502, 0.4996], ["O", 0.4438, 0.5188, 0.6197], ["O", 0.2094, 0.2566, 0.2898], ["O", 0.5941, 0.7128, 0.4621], ["Al", 0.3828, 0.7561, 0.8283], ["Al", 0.8863, 0.9647, 0.3194], ["O", 0.4406, 0.8972, 0.346], ["O", 0.1885, 0.6839, 0.3685], ["O", 0.8275, 0.7952, 0.3439], ["O", 0.5697, 0.5843, 0.2509], ["Al", 0.3414, 0.4118, 0.7418], ["O", 0.9051, 0.5227, 0.6118], ["O", 0.8796, 0.747, 0.681], ["H", 0.6423, 0.5613, 0.2463], ["H", 0.0254, 0.6117, 0.2382], ["H", 0.3003, 0.0276, 0.2083], ["H", 0.9365, 0.9665, 0.2246], ["H", 0.687, 0.6274, 0.8833], ["H", 0.3479, 0.0168, 0.883], ["H", 0.439, 0.875, 0.9037], ["H", 0.1345, 0.4043, 0.9169]]}, "structure_after_r2scan": {"lattice_angstrom": [[11.0, 0.0, 0.0], [-5.5, 9.526, 0.0], [0.0, 0.0, 25.605]], "sites_fractional": [["Mo", 0.1148, 0.645, 0.0592], ["S", 0.7818, 0.3108, 0.9975], ["S", 0.7811, 0.3103, 0.1198], ["Mo", 0.2812, 0.978, 0.0592], ["S", 0.9481, 0.6433, 0.9976], ["S", 0.9475, 0.6445, 0.1198], ["Mo", 0.1145, 0.1439, 0.0589], ["S", 0.7797, 0.8097, 0.9975], ["S", 0.7821, 0.8115, 0.1197], ["Mo", 0.282, 0.4773, 0.0595], ["S", 0.9484, 0.1444, 0.9978], ["S", 0.9475, 0.1435, 0.1199], ["Mo", 0.4477, 0.8104, 0.0588], ["S", 0.1154, 0.4784, 0.9989], ["S", 0.1143, 0.4774, 0.1202], ["Mo", 0.4482, 0.311, 0.06], ["S", 0.1152, 0.9781, 0.9974], ["S", 0.1116, 0.9752, 0.119], ["Mo", 0.6142, 0.6438, 0.0593], ["S", 0.2826, 0.3109, 0.9985], ["S", 0.2806, 0.3099, 0.1206], ["Mo", 0.7813, 0.9774, 0.0585], ["S", 0.4476, 0.643, 0.9982], ["S", 0.4482, 0.6445, 0.1204], ["Mo", 0.6151, 0.1442, 0.0584], ["S", 0.281, 0.8117, 0.9984], ["S", 0.2817, 0.8114, 0.1203], ["Mo", 0.7814, 0.4771, 0.0588], ["S", 0.4476, 0.1459, 0.9987], ["S", 0.4503, 0.144, 0.1197], ["Mo", 0.9473, 0.8102, 0.058], ["S", 0.614, 0.477, 0.9982], ["S", 0.6159, 0.478, 0.1204], ["Mo", 0.9477, 0.3104, 0.059], ["S", 0.6142, 0.9769, 0.9975], ["S", 0.6149, 0.9774, 0.1195], ["O", 0.8294, 0.6899, 0.4352], ["O", 0.7724, 0.7595, 0.7615], ["O", 0.4598, 0.0621, 0.8888], ["O", 0.2122, 0.5341, 0.6028], ["O", 0.8877, 0.0383, 0.693], ["O", 0.3433, 0.5708, 0.3084], ["O", 0.7057, 0.7278, 0.5768], ["Al", 0.7977, 0.9897, 0.4686], ["Al", 0.4832, 0.7878, 0.4714], ["O", 0.8662, 0.3677, 0.4328], ["Al", 0.1825, 0.0934, 0.2643], ["O", 0.5185, 0.5244, 0.7729], ["Al", 0.5575, 0.972, 0.7651], ["Al", 0.2095, 0.1801, 0.3588], ["Al", 0.6024, 0.0548, 0.5477], ["Y", 0.0682, 0.7196, 0.6597], ["O", 0.6548, 0.7834, 0.6757], ["O", 0.7931, 0.4826, 0.5121], ["O", 0.9538, 0.7521, 0.544], ["O", 0.6957, 0.3586, 0.8498], ["Al", 0.4957, 0.3847, 0.4082], ["O", 0.2182, 0.9426, 0.6372], ["Al", 0.3363, 0.5693, 0.6497], ["O", 0.2081, 0.9991, 0.828], ["O", 0.4598, 0.2605, 0.8096], ["O", 0.9204, 0.5826, 0.3685], ["Al", 0.9413, 0.7506, 0.3781], ["O", 0.572, 0.7668, 0.3425], ["Al", 0.8302, 0.8674, 0.7053], ["O", 0.3686, 0.2083, 0.3919], ["O", 0.1665, 0.7347, 0.571], ["O", 0.4813, 0.2005, 0.6607], ["Al", 0.9689, 0.5889, 0.544], ["Al", 0.0016, 0.8248, 0.4777], ["O", 0.9923, 0.4258, 0.5366], ["Al", 0.2947, 0.1141, 0.6693], ["O", 0.7414, 0.9324, 0.4047], ["O", 0.6691, 0.2121, 0.5921], ["O", 0.3421, 0.8356, 0.4562], ["Al", 0.5236, 0.6047, 0.311], ["Y", 0.5281, 0.5615, 0.5262], ["O", 0.1463, 0.4782, 0.452], ["O", 0.573, 0.0033, 0.6962], ["O", 0.9714, 0.0179, 0.5915], ["O", 0.0722, 0.6583, 0.2716], ["O", 0.9006, 0.9199, 0.4935], ["Al", 0.1551, 0.568, 0.7504], ["Al", 0.6322, 0.9601, 0.3547], ["Y", 0.8221, 0.3457, 0.7775], ["O", 0.6657, 0.1259, 0.3875], ["Al", 0.6791, 0.2428, 0.4357], ["O", 0.2381, 0.3058, 0.7925], ["Al", 0.6201, 0.1722, 0.6598], ["O", 0.1475, 0.7361, 0.7472], ["O", 0.2796, 0.2003, 0.6106], ["O", 0.2287, 0.3515, 0.3795], ["O", 0.414, 0.7531, 0.6367], ["O", 0.6465, 0.1316, 0.797], ["O", 0.5506, 0.3898, 0.571], ["Al", 0.2523, 0.9274, 0.5699], ["O", 0.9903, 0.9914, 0.2593], ["O", 0.0353, 0.5149, 0.6971], ["Al", 0.9819, 0.3501, 0.4768], ["Al", 0.2945, 0.4689, 0.4318], ["Al", 0.5848, 0.8864, 0.6511], ["Al", 0.6354, 0.6437, 0.6349], ["Al", 0.9162, 0.3974, 0.6517], ["Y", 0.9017, 0.211, 0.3726], ["Al", 0.4634, 0.3538, 0.635], ["O", 0.289, 0.5297, 0.715], ["O", 0.4027, 0.6757, 0.5264], ["Al", 0.3246, 0.7278, 0.574], ["Al", 0.6836, 0.7343, 0.3988], ["O", 0.9679, 0.2771, 0.6245], ["Y", 0.3142, 0.9732, 0.3865], ["Al", 0.6628, 0.3347, 0.5461], ["Al", 0.093, 0.3757, 0.5745], ["O", 0.4216, 0.9361, 0.5659], ["O", 0.6504, 0.385, 0.4235], ["O", 0.2759, 0.594, 0.8097], ["Al", 0.2014, 0.3997, 0.3154], ["O", 0.3541, 0.3136, 0.6949], ["O", 0.1497, 0.3531, 0.8901], ["O", 0.0208, 0.098, 0.3617], ["O", 0.6135, 0.1895, 0.4995], ["Al", 0.8398, 0.5239, 0.4404], ["O", 0.7039, 0.0055, 0.6052], ["Al", 0.2301, 0.9061, 0.7763], ["Al", 0.6113, 0.441, 0.8146], ["O", 0.91, 0.1729, 0.4611], ["Al", 0.1721, 0.4068, 0.8272], ["Al", 0.1517, 0.131, 0.5613], ["O", 0.1798, 0.0022, 0.5274], ["O", 0.0437, 0.4054, 0.324], ["Al", 0.7586, 0.6094, 0.721], ["O", 0.5632, 0.5415, 0.369], ["O", 0.209, 0.031, 0.3237], ["O", 0.6424, 0.6026, 0.853], ["O", 0.3858, 0.8973, 0.7901], ["O", 0.2786, 0.0995, 0.2116], ["O", 0.4119, 0.4249, 0.4603], ["Al", 0.0467, 0.5701, 0.3295], ["O", 0.251, 0.0514, 0.7349], ["Al", 0.6202, 0.6963, 0.7982], ["O", 0.6432, 0.5141, 0.6706], ["Al", 0.1938, 0.6647, 0.4402], ["O", 0.1402, 0.2751, 0.5381], ["O", 0.4129, 0.7862, 0.8944], ["O", 0.0349, 0.6489, 0.4711], ["Al", 0.2764, 0.1592, 0.7943], ["Al", 0.8856, 0.0911, 0.6292], ["Al", 0.8752, 0.8524, 0.5581], ["O", 0.7821, 0.0404, 0.3124], ["O", 0.0389, 0.4096, 0.7896], ["O", 0.7727, 0.2901, 0.6927], ["O", 0.3761, 0.651, 0.4167], ["Al", 0.3758, 0.7171, 0.3521], ["O", 0.755, 0.4992, 0.768], ["O", 0.0898, 0.8764, 0.4146], ["Al", 0.5565, 0.1864, 0.8427], ["O", 0.5625, 0.8195, 0.7945], ["O", 0.6352, 0.9548, 0.4993], ["O", 0.4543, 0.5265, 0.6202], ["O", 0.2167, 0.2593, 0.2895], ["O", 0.6058, 0.7186, 0.4619], ["Al", 0.3937, 0.7649, 0.8289], ["Al", 0.8937, 0.9692, 0.3203], ["O", 0.448, 0.9017, 0.3464], ["O", 0.196, 0.6844, 0.3685], ["O", 0.8333, 0.798, 0.3442], ["O", 0.5763, 0.5851, 0.251], ["Al", 0.3533, 0.4211, 0.7424], ["O", 0.917, 0.5299, 0.6123], ["O", 0.8908, 0.7528, 0.6813], ["H", 0.648, 0.5621, 0.2447], ["H", 0.0345, 0.6197, 0.2381], ["H", 0.313, 0.035, 0.2095], ["H", 0.9428, 0.9601, 0.2263], ["H", 0.6995, 0.635, 0.8839], ["H", 0.3602, 0.0275, 0.8836], ["H", 0.4432, 0.8822, 0.9047], ["H", 0.1361, 0.4041, 0.9178]]}, "definitions": "The barrier for holes is the channel's valence edge less the insulator's, and that for electrons is the insulator's conduction edge less the channel's. By our own rule, the glass's valence edge passes over one filled level for every 20 anions, which in oxides usually puts it 0.2 to 0.7 eV under the highest, and with nitrogen can put it further. Its conduction edge passes over up to as many empty levels that are spread over fewer than ten atoms.", "run_times": ["r²SCAN and HSE06 on the channel in our DFT code, 2 runs (3 to 12 atoms): 8 to 30 s each on 16 vCPUs (AMD EPYC, Intel Xeon).", "melt, quench and vibrations of the glass with PET-MAD, 6 runs (120 atoms): 1,290 to 1,602 s each on 4 vCPUs (Intel Xeon).", "r²SCAN relaxation of the glass in our DFT code, 6 runs (120 atoms): 128 to 296 s each on 16 vCPUs (AMD EPYC, Intel Xeon).", "levels of the glass in our DFT code, once with HSE06 and twice with dielectric-dependent PBE0, 6 runs (120 atoms): 147 to 430 s each on 16 vCPUs (AMD EPYC, Intel Xeon).", "melt and quench of the film with PET-MAD, 16 runs (142 atoms): 984 to 2,576 s each on 4 vCPUs (AMD EPYC, Intel Xeon).", "relaxation of the sheet on the film with PET-MAD and D3, 16 runs (178 atoms): 460 to 798 s each on 4 vCPUs (AMD EPYC, Intel Xeon).", "r²SCAN+rVV10 relaxation of the stack in our DFT code, 16 runs (178 atoms): 43 to 178 s each on 16 vCPUs (AMD EPYC, Intel Xeon)."]}